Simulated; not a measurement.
{"formula": "Ni2RhCu6", "space_group": "P-6m2", "property": "magnetic ground state among collinear orders", "method": {"name": "r²SCAN", "program": "dft", "known_error": "On metals of V to Ni other than oxides and halides in our tests, it told rightly whether a magnet has a net moment or is an antiferromagnet in 82 of 96, made strong magnets' net moments 14% too large on average, and gave moments to 13 of 22 that have no magnetic order. Its competing phases and elements may have used any of our builds. Put on one zero, their energies agreed within 0.13 meV per atom in nine of ten, but about one magnetic run in fifty ended in another state."}, "notes": ["The moments are spins alone, and a site's is that within a sphere whose radius is about 0.4 of its atom's shortest bond.", "Plain r²SCAN's moments in the antiferromagnetic metals that we tested were about right where the measured ones are large, but 1 to 2 μB too high where those are about 2 μB or less. Plain r²SCAN also gives moments, small or large, to many metals that have no magnetic order."], "caution": "Some of these results are doubtful; see the notes after them.", "structure": {"cell": {"a": 2.532, "c": 19.005}, "sites": [["Ni", "2g", 0, 0, 0.3312], ["Rh", "1c", "1/3", "2/3", 0], ["Cu", "2g", 0, 0, 0.1162], ["Cu", "2h", "1/3", "2/3", 0.2247], ["Cu", "2h", "1/3", "2/3", 0.4373]], "relaxed_in": "r²SCAN", "starting_structure": "a calculated one from the Alexandria database"}, "values": {"magnetic_order": "antiferromagnetic", "kind_of_order_is_decided_in_this_method": false, "net_moment_μB_per_formula_unit": 0.0, "site_moments_μB": {"Ni": [0.39, -0.39], "Rh": [0.37, -0.37]}, "list_of_orders": [{"order": "spins opposed in all of the Ni–Ni pairs at 6.42 Å and half of the Ni–Rh pairs at 6.46 Å", "energy_meV_per_magnetic_atom": -0.9}, {"order": "Ni opposed to Rh (spins opposed in none of the Ni–Ni pairs at 6.42 Å and all of the Ni–Rh pairs at 6.46 Å)", "energy_meV_per_magnetic_atom": -0.3}, {"order": "parallel spins (0.2 μB on Rh)", "energy_meV_per_magnetic_atom": 0}, {"order": "the ground state's order (spins opposed in all of the Ni–Ni pairs at 6.42 Å and all of the Ni–Rh pairs at 6.46 Å)", "energy_meV_per_magnetic_atom": 0.1}]}, "ground_state": {"method": "r²SCAN", "program": "dft", "energy_above_hull_meV_per_atom": 95}, "notes_on_the_results": {"notes": ["By their coarse meshes of k-points, the list's energies can be several meV off.", "The magnetic order is undecided, since the lowest states are too close to rank with confidence. One of them has a net moment of 0.4 μB per formula unit, and the values are for another. Spins are parallel out to 5.06 Å, and opposed in all of the Ni–Ni pairs at 6.42 Å and in all of the Ni–Rh pairs at 6.46 Å. The spins form alternating (001) layers, 6.4 Å apart. DFT often gives a metal weak moments that the real one lacks, so this one's may not be real.", "This is the lowest state found from 11 collinear starts. The list's distances and energies, per Ni or Rh atom, are from rougher runs with fewer k-points, on the structure relaxed from parallel spins. With the full k-points, and relaxed only where that promised a gain, this state lies 1.2 meV per Ni or Rh atom below parallel spins. Relaxing this order promised next to no gain, so its structure is the one to which the parallel start relaxed. The order that is lowest in the list ends 0.4 meV per Ni or Rh atom above this one. The list leaves out further states, from +0.3 up.", "The ground state leaves out spin–orbit coupling, which is strong on Rh, and can change or remove the moments, and with them the order and any gap."]}}